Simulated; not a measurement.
{"material": "Al(111) on MgF₂(100) (rutile structure)", "family": "metal films on oxides and halides", "design": {"metal": "Al(111)", "substrate": "MgF2(100)"}, "interface": "Al(111) on MgF₂(100) (rutile structure)", "metal_structure": "fcc", "model": "A clean film on a clean face, at 0 K. It is strained to a common cell with at least six of its atoms to a layer, and never to a smaller one or a multiple of that, even where the two lattices match, so it usually meets the face at many different sites. The work of adhesion is the work to part them, or twice the metal's surface energy if that is less. The contact angle follows from it by the Young–Dupré equation.", "method": "r²SCAN+rVV10 with PAW at 450 eV, in the DFT code. The learned potential PET-MAD searched for the face's reconstruction and the film's placing, and DFT relaxed the lowest that it found, with the ceramic's lower half held and the film's outer layers rigid. There is no dipole correction. Each material's crystal and surface energy, and an insulator's band edges, were calculated once beforehand, and aren't among this design's timed runs.", "check_against_measurements": {"summary": "The work of adhesion was compared with published wetting, mostly read at second hand (Harding 1970, Ogino 1973, Li 1992, Gladkikh 2015, and others). Nearly all is of liquid drops, whose works were divided by 0.78, the median ratio of the liquids' measured tensions to the calculated surface energies. On 46 pairs, changes were 0.73 J/m² off, against 0.84 for predicting none, but changes of substrate alone were no better than predicting none, and Fe, Co and Ni on silica came out about 1 J/m² too low. So the least change is supported only for a change of metal. A single contact angle, fitted to all pairs, does better, at 0.60. Pairs that reacted in the laboratory were left out, though some are allowed here, such as Ti on MgO. The angle was not scored, and the height and the barrier are unchecked. Three pairs that were found later, on Y₂O₃ and BaTiO₃, were missed by 0.4 to 0.6 J/m², and leave those figures nearly as they are. Only 16 of the listed crystals were compared, so the rest are unchecked, as are films of Sb, Bi and compounds.", "properties": {"work of adhesion": {"bar": "missed, with an error in a change of 0.73 J/m² where at most 0.45 was allowed, and 73% of signs right where 80% were needed", "least_change_taken_as_resolved": "0.8 J/m²"}}, "failed": {"a work of adhesion's change between two substrates": "an error in a change of 0.68 J/m², against a bar of 0.45 and 0.60 for predicting no change"}}, "work_of_adhesion_J_per_m2": 0.23, "work_to_part_J_per_m2": 0.23, "work_to_part_before_sides_relax_J_per_m2": 0.29, "work_to_part_by_PET_MAD_J_per_m2": 0.09, "given_back_as_sides_relax_J_per_m2": {"film": 0.02, "ceramic": 0.04}, "contact_angle_degrees": 141, "metal_surface_energy_J_per_m2": 1.03, "ceramic_surface_energy_mean_of_both_faces_J_per_m2": 1.01, "first_layer_above_highest_ceramic_atom_angstrom": 2.54, "first_layer_to_nearest_ceramic_atom": {"Al–F": {"least_angstrom": 2.26, "mean_angstrom": 3.23, "film_atoms": 10, "film_atoms_near_the_least": 1, "near_means_within_angstrom": 0.35}, "Al–Mg": {"least_angstrom": 3.76, "mean_angstrom": 4.03, "film_atoms": 10, "film_atoms_near_the_least": 8, "near_means_within_angstrom": 0.35}}, "in_the_top_angstrom_of_a_cell_of_the_bare_face": "1 F and 1 Mg", "area_angstrom2": 69.9, "film_principal_strains": [0.0231, -0.008], "angle_as_laid_between_film_shortest_in_plane_bond_and_face_shortest_repeat_degrees": 18.6, "k_mesh": [4, 3, 1], "electron_barrier_with_HSE06_edges_eV": 2.06, "ceramic_HSE06_gap_on_its_mesh_eV": 9.54, "barrier_range_over_the_middle_atoms_eV": 0.12, "barrier_definition": "The bulk's HSE06 conduction edge, lined up on the electrostatic potential at the slab's middle atoms, less the slab's r²SCAN+rVV10 Fermi level. The range is the span of those atoms' line-ups. That span is between single sites of a thin, relaxed slab, and isn't the mean's error. In 173 test designs the innermost atoms alone moved the mean by at most about 0.25 eV.", "bulk_HSE06_and_r2SCAN_edges_seconds_on_16_CPUs": 7, "structure_relaxed_by_PET_MAD": {"cell_angstrom": [[-4.604, -6.076, 0.0], [9.209, -3.038, 0.0], [0.0, 0.0, 29.626]], "elements": ["F", "F", "F", "F", "F", "Mg", "Mg", "Mg", "Mg", "Mg", "F", "F", "F", "F", "F", "F", "F", "F", "F", "F", "Mg", "Mg", "Mg", "Mg", "Mg", "F", "F", "F", "F", "F", "F", "F", "F", "F", "F", "Mg", "Mg", "Mg", "Mg", "Mg", "F", "F", "F", "F", "F", "F", "F", "F", "F", "F", "Mg", "Mg", "Mg", "Mg", "Mg", "F", "F", "F", "F", "F", "Al", "Al", "Al", "Al", "Al", "Al", "Al", "Al", "Al", "Al", "Al", "Al", "Al", "Al", "Al", "Al", "Al", "Al", "Al", "Al", "Al", "Al", "Al", "Al", "Al", "Al", "Al", "Al", "Al", "Al", "Al", "Al", "Al", "Al", "Al", "Al", "Al", "Al", "Al", "Al"], "positions_angstrom": [[1.627, -6.079, 5.5], [-2.977, -6.079, 5.5], [1.627, -3.041, 5.5], [6.231, -6.079, 5.5], [6.231, -3.041, 5.5], [2.238, -4.56, 6.459], [-2.367, -4.56, 6.459], [2.238, -1.522, 6.459], [6.842, -4.56, 6.459], [2.238, -7.598, 6.459], [3.306, -6.078, 7.314], [-1.298, -6.078, 7.314], [3.306, -3.04, 7.314], [-1.298, -3.04, 7.314], [7.91, -3.04, 7.314], [0.943, -4.559, 7.907], [5.547, -7.597, 7.907], [0.943, -1.52, 7.907], [5.547, -4.559, 7.907], [0.943, -7.597, 7.907], [4.606, -6.077, 8.783], [0.001, -6.077, 8.783], [4.606, -3.039, 8.783], [0.001, -3.039, 8.783], [0.001, -0.001, 8.783], [3.696, -4.557, 9.692], [-0.908, -4.557, 9.692], [3.696, -1.519, 9.692], [-0.908, -1.519, 9.692], [3.696, -7.596, 9.692], [1.369, -6.079, 10.255], [-3.254, -6.077, 10.253], [1.362, -3.045, 10.245], [5.956, -6.071, 10.257], [5.975, -3.033, 10.252], [2.317, -4.562, 11.088], [-2.299, -4.556, 11.07], [2.312, -1.525, 11.072], [6.926, -4.546, 11.08], [2.316, -7.592, 11.087], [3.265, -6.097, 12.03], [-1.364, -6.074, 11.973], [3.262, -3.043, 11.972], [-1.364, -3.04, 11.978], [7.871, -3.012, 12.026], [1.03, -4.558, 12.601], [5.601, -7.595, 12.617], [1.031, -1.536, 12.595], [5.655, -4.536, 12.602], [1.039, -7.589, 12.616], [4.626, -6.04, 13.407], [-0.055, -6.074, 13.398], [4.553, -3.021, 13.406], [-0.058, -3.048, 13.396], [9.22, -3.065, 13.411], [3.94, -4.558, 14.379], [-0.719, -4.56, 14.359], [3.878, -1.511, 14.36], [-0.701, -1.512, 14.372], [4.155, -7.586, 14.64], [5.098, -12.424, 17.279], [5.994, -9.63, 17.26], [2.294, -13.001, 17.236], [7.822, -11.794, 17.274], [4.16, -15.148, 17.295], [9.672, -13.947, 17.225], [10.616, -11.228, 17.234], [6.918, -14.585, 17.252], [12.459, -13.318, 17.183], [8.75, -16.68, 16.704], [3.849, -13.518, 19.555], [4.763, -10.778, 19.53], [1.059, -14.117, 19.508], [6.621, -12.916, 19.557], [7.535, -10.176, 19.562], [8.454, -15.067, 19.519], [9.38, -12.316, 19.546], [5.704, -15.662, 19.546], [11.21, -14.439, 19.523], [12.152, -11.696, 19.504], [2.651, -14.643, 21.822], [3.572, -11.908, 21.822], [4.493, -9.174, 21.822], [5.414, -14.035, 21.822], [6.334, -11.301, 21.822], [7.255, -16.162, 21.822], [8.176, -13.428, 21.822], [9.097, -10.693, 21.822], [10.018, -15.554, 21.822], [10.939, -12.82, 21.822], [5.106, -12.415, 24.126], [6.027, -9.68, 24.126], [2.344, -13.022, 24.126], [7.869, -11.807, 24.126], [4.186, -15.149, 24.126], [9.711, -13.934, 24.126], [10.632, -11.2, 24.126], [6.948, -14.542, 24.126], [12.473, -13.326, 24.126], [8.79, -16.668, 24.126]]}, "structure_relaxed_by_DFT": {"cell_angstrom": [[-4.604, -6.076, 0.0], [9.209, -3.038, 0.0], [0.0, 0.0, 29.626]], "elements": ["F", "F", "F", "F", "F", "Mg", "Mg", "Mg", "Mg", "Mg", "F", "F", "F", "F", "F", "F", "F", "F", "F", "F", "Mg", "Mg", "Mg", "Mg", "Mg", "F", "F", "F", "F", "F", "F", "F", "F", "F", "F", "Mg", "Mg", "Mg", "Mg", "Mg", "F", "F", "F", "F", "F", "F", "F", "F", "F", "F", "Mg", "Mg", "Mg", "Mg", "Mg", "F", "F", "F", "F", "F", "Al", "Al", "Al", "Al", "Al", "Al", "Al", "Al", "Al", "Al", "Al", "Al", "Al", "Al", "Al", "Al", "Al", "Al", "Al", "Al", "Al", "Al", "Al", "Al", "Al", "Al", "Al", "Al", "Al", "Al", "Al", "Al", "Al", "Al", "Al", "Al", "Al", "Al", "Al", "Al"], "positions_angstrom": [[1.627, -6.079, 5.5], [-2.977, -6.079, 5.5], [1.627, -3.041, 5.5], [6.231, -6.079, 5.5], [6.231, -3.041, 5.5], [2.238, -4.56, 6.459], [-2.367, -4.56, 6.459], [2.238, -1.522, 6.459], [6.842, -4.56, 6.459], [2.238, -7.598, 6.459], [3.306, -6.078, 7.314], [-1.298, -6.078, 7.314], [3.306, -3.04, 7.314], [-1.298, -3.04, 7.314], [7.91, -3.04, 7.314], [0.943, -4.559, 7.907], [5.547, -7.597, 7.907], [0.943, -1.52, 7.907], [5.547, -4.559, 7.907], [0.943, -7.597, 7.907], [4.606, -6.077, 8.783], [0.001, -6.077, 8.783], [4.606, -3.039, 8.783], [0.001, -3.039, 8.783], [0.001, -0.001, 8.783], [3.696, -4.557, 9.692], [-0.908, -4.557, 9.692], [3.696, -1.519, 9.692], [-0.908, -1.519, 9.692], [3.696, -7.596, 9.692], [1.385, -6.078, 10.226], [-3.235, -6.08, 10.218], [1.375, -3.046, 10.222], [5.979, -6.067, 10.222], [5.991, -3.036, 10.225], [2.32, -4.565, 11.125], [-2.3, -4.555, 11.102], [2.31, -1.526, 11.109], [6.93, -4.547, 11.122], [2.315, -7.595, 11.116], [3.28, -6.1, 11.999], [-1.337, -6.074, 11.93], [3.286, -3.043, 11.936], [-1.332, -3.038, 11.944], [7.887, -3.012, 12.003], [1.028, -4.558, 12.614], [5.597, -7.597, 12.592], [1.029, -1.526, 12.616], [5.647, -4.55, 12.613], [1.039, -7.592, 12.624], [4.602, -6.065, 13.443], [-0.076, -6.074, 13.41], [4.542, -3.033, 13.425], [-0.068, -3.041, 13.426], [9.202, -3.049, 13.46], [3.814, -4.566, 14.294], [-0.842, -4.559, 14.268], [3.764, -1.517, 14.266], [-0.822, -1.51, 14.299], [4.097, -7.586, 14.59], [5.077, -12.44, 17.187], [5.988, -9.684, 17.138], [2.298, -13.029, 17.143], [7.821, -11.82, 17.199], [4.143, -15.168, 17.214], [9.663, -13.952, 17.155], [10.585, -11.231, 17.125], [6.892, -14.579, 17.16], [12.442, -13.357, 17.122], [8.74, -16.692, 16.853], [3.852, -13.527, 19.484], [4.773, -10.784, 19.458], [1.071, -14.126, 19.422], [6.628, -12.927, 19.48], [7.537, -10.184, 19.486], [8.465, -15.077, 19.444], [9.394, -12.317, 19.472], [5.71, -15.667, 19.466], [11.224, -14.439, 19.455], [12.165, -11.694, 19.418], [2.654, -14.633, 21.764], [3.575, -11.899, 21.764], [4.496, -9.164, 21.764], [5.417, -14.025, 21.764], [6.338, -11.291, 21.764], [7.258, -16.152, 21.764], [8.179, -13.418, 21.764], [9.1, -10.683, 21.764], [10.021, -15.544, 21.764], [10.942, -12.81, 21.764], [5.11, -12.405, 24.068], [6.031, -9.671, 24.068], [2.347, -13.013, 24.068], [7.872, -11.797, 24.068], [4.189, -15.139, 24.068], [9.714, -13.924, 24.068], [10.635, -11.19, 24.068], [6.951, -14.532, 24.068], [12.476, -13.316, 24.068], [8.793, -16.658, 24.068]]}, "run_times": ["search of a film's placings with PET-MAD (100 atoms): 60 s on 16 vCPUs (AMD EPYC).", "r²SCAN+rVV10 relaxation of a slab, 5 runs (40 to 100 atoms): 48 to 345 s each on 16 vCPUs (Intel Xeon).", "r²SCAN+rVV10 levels of a slab (100 atoms): 38 s on 16 vCPUs (AMD EPYC)."]}